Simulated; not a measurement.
{"formula": "BaLaIrO6", "space_group": "P312", "property": "Bader charges", "method": {"name": "r²SCAN, with Bader's analysis of the density", "program": "our DFT code", "known_error": "In our tests on over 100 crystals, our DFT code's and VASP's mean charges of an element differed by 0.01 e in the median, and by about 0.3 e at most, in perchlorates, where our DFT code's match a calculation with all the electrons."}, "notes": ["A Bader charge is not an oxidation state: in a salt it's usually smaller, and in an alloy it also counts how the atoms share the space.", "Our own script averages the atoms' charges, and gives any maximum of the density on a bond between two like atoms of a non-metal or metalloid to those atoms.", "Electrons between the atoms, as in an electride, count as an atom's unless the density has a maximum there.", "The values leave out spin–orbit coupling.", "The remaining notes are on the crystal's structure and ground state.", "Without a U, r²SCAN can turn an insulating oxide or halide with moments into a metal.", "The magnetic orders were compared without spin–orbit coupling, which is strong on Ir, and can change which is lowest.", "r²SCAN can give a metal moments that are too large, or that the real one lacks, and can choose the wrong order."], "caution": "The crystal's structure or ground state is in some doubt; see the notes after the results.", "values": {"mean_charges_e": {"Ba": 1.68, "La": 2.16, "Ir": 2.42, "O": -1.04}, "mean_basin_volumes_Å3": {"Ba": 26.7, "La": 19.8, "Ir": 10.2, "O": 16.6}}, "structure": {"cell": {"a": 5.789, "c": 5.401}, "sites": [["Ba", "1a", 0, 0, 0], ["La", "1d", "1/3", "2/3", 0.5], ["Ir", "1f", "2/3", "1/3", 0.5], ["O", "6l", 0.3999, 0.06, 0.7007]], "relaxed_in": "r²SCAN", "starting_structure": "a calculated one from the Alexandria database"}, "ground_state": {"method": "r²SCAN", "program": "our DFT code", "energy_above_hull_meV_per_atom": 157, "magnetic_order": "ferromagnetic"}, "notes_on_the_results": {"notes": ["The remaining notes are on the crystal's structure and ground state.", "The Ir ions lie on a symmetry axis and, by a rough count from the net moment, may have their d level partly filled. Uniform strains that split it led to no clearly lower state, but no run started from a Jahn–Teller distortion that alternates from ion to ion. So r²SCAN could have missed a gap that needs such a distortion, or an order of the orbitals or charges."]}, "run_times": {"this_property": ["Our DFT code, r²SCAN single point with Bader charges (9 atoms, 768 k-points, spin-polarised): 30 s on 16 vCPUs (AMD EPYC)."]}}